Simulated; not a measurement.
{"formula": "Hg", "space_group": "Im-3m", "property": "plasma frequency and Fermi velocity", "method": {"name": "r²SCAN", "program": "The DFT code and BoltzTraP2 26.3.1", "known_error": "In our tests on 28 metals, its plasma frequencies missed the measured ones by 13% in the median and were mostly too high, most of all in the magnets Fe and FeSn, at 1.7 and 2.6 times the measured."}, "notes": ["BoltzTraP2 interpolated the bands from 256 irreducible k-points. The sums over the Fermi surface are at 300 K, without spin–orbit coupling. The plasma frequency is Drude's, unscreened. All electrons are taken to have one mean free path λ, which isn't calculated. Correlations that make electrons heavier are left out."], "values": {"plasma_frequency_eV": 4.96, "rms_fermi_velocity_1e5_m_per_s": 11.7, "resistivity_times_mean_free_path_1e-16_ohm_m2": 24.3}, "structure": {"cell": {"a": 3.78}, "sites": [["Hg", "2a", 0, 0, 0]], "relaxed_in": "r²SCAN", "starting_structure": "a calculated one from the Materials Project"}, "ground_state": {"method": "r²SCAN", "program": "dft", "energy_above_hull_meV_per_atom": 0, "magnetic_order": "none"}, "notes_on_the_results": {"notes": ["On their own k-mesh, these sums have 0.19 states per eV and atom at the Fermi level.", "The remaining notes are on the crystal's structure and ground state.", "The crystal's relaxation began in space group P-1 with 3 atoms in the primitive cell, and ended within 0.03 Å of the higher symmetry of space group Im-3m."]}, "run_times": {"this_property": ["r²SCAN single point with band energies, 3 runs (1 atom, 12×12×12 k-mesh): from 4 s (bands at 104 k-points) to 5 s (bands at 320 k-points) on 4 vCPUs (AMD EPYC), summing to 14 s.", "BoltzTraP2, band interpolation and Boltzmann transport, 2 runs (1 atom, 2 bands): 5 s (104 irreducible k-points) and 5 s (256 irreducible k-points) on 4 vCPUs (Intel Xeon).", "Together these used 96 vCPU-seconds."]}}